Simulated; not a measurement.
{"material": "amorphous Sn₆₁Zn₂₄Ga₁₅ oxide", "family": "amorphous oxide semiconductors", "design": {"base": "Sn", "second": "Ga", "second_percent": 15, "third": "Zn", "third_percent": 24, "fourth": null, "fourth_percent": 0}, "nominal_atomic_percent": {"Ga": 5.59, "O": 62.76, "Sn": 22.72, "Zn": 8.94}, "method": "The learned potential PET-MAD-S 1.6 cooled 6 melts of about 101 atoms (starting temperature 3200 to 4000 K) at 76 to 210 K/ps, with its pressure corrected to DFT's, to 45% of their starting temperature, and then to 300 K in a few ps. r²SCAN+rVV10 then relaxed each glass's atoms and volume at 0 K. Springs kept the hot anions from pairing. So fast a quench leaves more disorder than a real glass has, and the composition may really crystallise or unmix. VASP then calculated the cells in r²SCAN+rVV10 at one k-point, without spin. A cell counts as relaxed if no force is over 0.15 eV/Å. A learned potential proposes how the ions follow a strain or a field, and directions in which it slides are pinned. That can leave one cell's modulus a fifth too high. The moduli are Voigt's averages, an upper bound. Neighbours are counted within 1.32 times the cation's usual distance to its three nearest anions, and their means are over the cations. The mean bond length averages each kind of bond's median. The formation energy is from the elements' crystals and molecules, whose runs had their own cutoff and k-meshes, with no correction. The electrons' responses are plain r²SCAN's. ε∞ is from our DFT code, by perturbation theory on a 3×3×3 mesh, with the cells as VASP had relaxed them. The ions' part of κ is VASP's, with Born charges from a finite field at one k-point. The spectrum is VASP's, of independent electrons on a 3×3×3 mesh, with the empty bands raised by HSE06's shift. Tauc's line is fitted where α is 30,000 to 200,000 per cm, and no gap is given where it ends well below the cells' lowest transitions. The index is at 633 nm, from our DFT code's ε∞, with that spectrum's dispersion.", "check_against_measurements": {"summary": "Against measurements on dense films and bulk glasses of oxides and oxynitrides, this method's mean error, and its root-mean-square error in a change, were: density 1% low and 5% (45 cases); Young's modulus 18% low and 21% (29 cases); index 1% high and 3% (34 cases); dielectric constant κ 3% low and 37% (76 cases); Tauc gap 13% low and 23% (31 cases, and 1 with no value). Over amorphous materials of all sorts, they were 1% high and 2% for 50 bond lengths, and 1% high and 13% for 53 coordination numbers. No formation energy or thermal conductivity was compared. Those cases had ε∞ from VASP's finite field at one k-point, so the index and κ with our DFT code's ε∞ haven't been compared with measurements.", "properties": {"density": {"bar": "met", "least_change_taken_as_resolved": "12%"}, "Young's modulus": {"bar": "missed, with an error in a change of 21% (23% among films), against a bar of 11% and 64% for predicting no change", "least_change_taken_as_resolved": "26%"}, "refractive index": {"bar": "missed, with an error in a change of 4.1% among films, against a bar of 3.5% and 19% for predicting no change", "least_change_taken_as_resolved": "7%"}, "dielectric constant κ": {"bar": "missed, with an error in a change of 37% (45% among films), against a bar of 15% and 90% for predicting no change", "least_change_taken_as_resolved": "57%"}, "mean bond length": {"bar": "missed, with an error in a change of 2.7% among films, against a bar of 2% and 22% for predicting no change", "least_change_taken_as_resolved": "4%"}, "mean coordination number": {"bar": "missed, with an error in a change of 13% (15% among films), against a bar of 10% and 69% for predicting no change", "least_change_taken_as_resolved": "17%"}}}, "density_g_per_cm3": {"mean": 6.224, "standard_error": 0.046, "cells": 6}, "youngs_modulus_gpa": {"mean": 120.946, "standard_error": 3.318, "cells": 6}, "refractive_index": {"mean": 2.102, "standard_error": 0.013, "cells": 4}, "static_dielectric_constant": {"mean": 14.629, "standard_error": 0.672, "cells": 4}, "mean_coordination": {"mean": 5.351, "standard_error": 0.039, "cells": 6}, "mean_bond_length_angstrom": {"mean": 2.028, "standard_error": 0.003, "cells": 6}, "formation_energy_ev_per_atom": {"mean": -1.753, "standard_error": 0.006, "cells": 6}, "reuss_lower_bound_on_youngs_modulus_gpa": 110.742, "neighbours": {"Ga": {"O": {"number": 4.735, "median_distance_angstrom": 1.902}}, "O": {"Ga": {"number": 0.425, "median_distance_angstrom": 1.902}, "Sn": {"number": 2.095, "median_distance_angstrom": 2.061}, "Zn": {"number": 0.657, "median_distance_angstrom": 2.004}}, "Sn": {"O": {"number": 5.796, "median_distance_angstrom": 2.061}}, "Zn": {"O": {"number": 4.611, "median_distance_angstrom": 2.004}}}, "notes_on_the_results": {"remarks": ["1 of the 6 melts showed Bragg peaks at first, and ended amorphous only when cooled again, faster.", "HSE06's highest filled and lowest empty levels at Γ, which may be a defect's, lie 2.44, 1.91, 2.44, 2.53 eV apart in the cells. It puts the six levels on each side of the gap 1.17 eV further apart, on average, than r²SCAN does.", "No Tauc gap is given, since the fitted line ends below the cells' lowest transitions.", "The cells' own indices are 2.084, 2.130, 2.120, 2.075, and those cells' mean density is 6.224 g/cm³."]}, "run_times": ["r²SCAN response to a field in our DFT code, 4 runs (97 to 102 atoms): 28 to 38 s each on one H100."]}